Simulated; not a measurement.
{"material": "amorphous SiO₂/largely crystalline HfO₂ with an oxide layer of 75% Li and 25% Eu", "family": "dipole layers between amorphous silica and largely crystalline hafnia", "design": {"dopant": "Li", "codopant": "Eu", "share": 25}, "added_cations_1e14_per_cm2": {"Eu": 1.81, "Li": 5.44}, "method": "Learned potentials made this structure. NEP89 quenched the two films, and PET-MAD relaxed them, and then, with every mass set to 25 u, melted the middle of the stack at 5000 K, held it at 3200 K for 4.5 ps, cooled it to 1400 K in 9 ps and then to 100 K, and relaxed it. r²SCAN in VASP at 420 eV (PAW, Γ point, dipole correction) then relaxed it for up to 12 steps, towards 0.12 eV/Å. Atoms tagged 0 stayed where the potentials put them, and those tagged 2 moved as one body. A threshold shift is the vacuum step of a blank, which is the same stack with a layer of HfO₂, less this stack's. The learned potential is poor for open 4f shells, so it melted Y in place of Eu, and only the DFT relaxation tells the two apart. There Eu is trivalent, with its 4f electrons held in the core, so their levels are left out of the gap. Our DFT code has no PAW file of Eu, Gd or Yb with 4f in the core, so VASP calculated these cells. The undoped ones are our DFT code's.", "check_against_measurements": "This method missed its check: for six elements, differences between mean shifts were 0.32 V off, where 0.25 was allowed and predicting no change gives 0.44. That supports a large change's direction, and not its size. The other quantities are unchecked. No measured shift was compared for Eu. No measured shift was compared for Li.", "limits": "There is no silicon channel, gate metal or fixed charge, and the layer was put at the interface by hand. The potentials have no explicit long-range electrostatics. PET-MAD's energies favour large dipoles more than r²SCAN's do, so it probably exaggerates differences between layers. The slab's free faces can set its gap. The melt's height is fixed by an assumed volume for each oxide, which the added thickness mostly repeats.", "note": "This is one small glass. Its step scatters from glass to glass by 0.6 to 1.2 V, depending on the layer, so only the mean of many is a prediction. A state's shares are of its weight inside VASP's PAW spheres, and another division would give other shares.", "zero_of_the_shifts": "The blank only adds HfO₂ to HfO₂, which should shift nothing, yet its vacuum step lies 0.26 ± 0.05 V from that of the stack with no layer, for an unknown cause. So the zero of these shifts is unsure by about that much, and those from the blank were mostly more negative than the measured ones.", "threshold_shift_of_all_cells_V": {"mean": -0.708, "standard_error": 0.075, "cells": 128, "mean_from_the_stack_with_no_layer": -0.443}, "r2SCAN": {"vacuum_step_hafnia_less_silica_eV": -0.353, "slab_gap_eV": 4.102, "highest_filled_state_shares": {"O": 0.94, "Si": 0.0, "Hf": 0.06, "Eu": 0.0, "Li": 0.0}, "lowest_empty_state_shares": {"O": 0.3, "Si": 0.09, "Hf": 0.38, "Eu": 0.21, "Li": 0.02}, "threshold_shift_V": -2.032, "largest_force_left_eV_per_angstrom": 0.085, "dopants": {"Eu": {"effective_coordination_number": 4.93, "oxygen_bond_angstrom": 2.286, "share_of_its_oxygens_on_Si": 0.36, "share_of_its_oxygens_on_Hf": 0.82}, "Li": {"effective_coordination_number": 2.59, "oxygen_bond_angstrom": 1.939, "share_of_its_oxygens_on_Si": 0.6, "share_of_its_oxygens_on_Hf": 0.6}}, "Si_O_Si_bridges": 41, "oxygens_on_one_Si": 14, "O_O_bonds": 0}, "structure_from_the_learned_potentials": {"cell_angstrom": [10.5, 10.5, 28.0], "elements": "O Si Si Si O O O Si O O O Si Si O Si O Si Si Si O Si O O Si O O O Si Si O O O O O Si O O Si O O Si O O O O Si O O Si O O O O Si O Si O O O Si Si O O Si O O O O O O O O Hf O O Hf O O O O Hf O O Hf Hf O Hf O O O Hf O Hf O O O O O Hf O Hf O O O Hf O O Hf O O Hf Hf O O Hf O O O O Hf Hf O O O O Hf O Hf O O Hf O O O Hf O O O Hf O Hf O O Hf Eu Li O Eu Li O Li O O O Li Li Li O", "tags": "11100011111001000110111001011001110001011000001100101011000001110010000121212211121221122211111221212111221211112122221122111122221211222222112111111111111111", "positions_angstrom": [[4.806, 4.674, 12.165], [3.392, 4.694, 11.241], [6.711, 6.992, 9.109], [1.159, 3.825, 5.976], [6.919, 7.622, 5.991], [6.469, 1.469, 6.213], [9.888, 4.24, 9.919], [8.196, 4.325, 10.159], [6.842, 9.464, 12.058], [8.538, 1.4, 10.761], [3.179, 1.009, 10.723], [8.874, 3.632, 6.301], [10.361, 4.846, 8.476], [9.388, 8.005, 15.314], [3.841, 4.795, 5.78], [1.033, 4.197, 7.562], [7.846, 0.888, 6.89], [7.298, 1.601, 9.714], [3.435, 9.994, 10.22], [4.77, 3.497, 5.38], [5.184, 5.726, 13.448], [0.006, 7.479, 12.914], [6.588, 10.112, 14.517], [8.081, 8.376, 6.875], [1.217, 0.791, 8.212], [6.422, 5.16, 14.272], [1.856, 8.238, 7.393], [8.841, 8.316, 16.821], [0.855, 10.232, 9.48], [8.982, 2.022, 6.594], [10.392, 9.069, 8.845], [2.54, 5.973, 11.163], [5.989, 7.56, 10.399], [5.451, 7.273, 12.889], [2.26, 1.358, 7.11], [3.602, 4.779, 7.379], [3.718, 9.927, 8.603], [8.614, 2.324, 12.114], [2.317, 4.683, 5.187], [7.614, 3.138, 9.264], [10.139, 8.624, 13.961], [7.567, 8.204, 8.435], [1.594, 2.268, 5.961], [10.159, 4.002, 5.35], [4.715, 6.122, 5.458], [6.066, 3.047, 6.264], [2.638, 3.347, 11.884], [5.896, 1.4, 10.398], [0.318, 7.854, 7.869], [0.245, 6.421, 8.642], [1.969, 9.251, 10.22], [8.157, 9.908, 6.334], [9.086, 9.783, 13.406], [4.162, 3.597, 8.321], [7.984, 3.83, 11.711], [5.668, 8.38, 11.73], [7.372, 3.883, 5.739], [3.384, 2.216, 7.922], [7.768, 0.681, 8.476], [3.17, 9.232, 7.227], [5.41, 7.195, 6.468], [4.05, 3.991, 9.871], [7.625, 5.757, 9.712], [7.562, 10.289, 13.284], [5.585, 6.609, 7.983], [2.811, 0.039, 6.333], [0.488, 0.744, 10.673], [9.612, 7.793, 6.748], [8.996, 4.578, 7.624], [4.389, 8.449, 6.536], [5.712, 3.369, 7.836], [0.995, 9.409, 14.399], [4.32, 0.058, 22.384], [1.185, 1.874, 14.213], [5.792, 0.06, 20.999], [3.765, 0.194, 18.734], [3.027, 8.816, 22.756], [8.312, 7.058, 20.805], [7.586, 1.476, 13.078], [6.839, 5.287, 19.222], [2.256, 5.498, 15.432], [8.315, 3.559, 20.806], [9.216, 1.04, 18.231], [4.32, 3.559, 22.387], [6.904, 5.312, 21.291], [2.616, 10.432, 17.216], [0.312, 2.999, 15.65], [5.787, 7.06, 20.997], [0.221, 1.809, 22.807], [0.22, 8.81, 22.81], [7.468, 0.026, 18.585], [1.728, 5.502, 19.216], [5.535, 3.746, 18.656], [7.005, 8.7, 19.234], [4.442, 8.362, 18.568], [3.066, 0.06, 20.798], [5.468, 8.808, 22.812], [1.822, 8.923, 19.156], [9.572, 3.559, 22.387], [6.734, 3.656, 17.13], [1.653, 5.314, 21.285], [4.134, 2.245, 18.575], [7.752, 9.552, 16.793], [5.82, 7.429, 16.4], [1.657, 1.811, 21.284], [0.536, 7.062, 20.994], [4.43, 5.509, 18.342], [6.907, 1.809, 21.292], [6.956, 1.988, 19.133], [8.822, 2.831, 15.846], [2.237, 0.223, 15.089], [5.58, 9.362, 16.031], [5.792, 3.56, 21.0], [3.898, 9.615, 15.165], [1.656, 8.812, 21.283], [0.541, 0.061, 20.994], [0.218, 5.311, 22.81], [5.465, 5.31, 22.813], [10.458, 3.579, 17.701], [8.59, 2.942, 17.83], [9.57, 7.06, 22.387], [8.318, 0.053, 20.806], [2.297, 3.74, 16.323], [3.201, 0.978, 13.296], [0.665, 1.037, 16.414], [0.633, 0.029, 18.121], [3.064, 3.562, 20.803], [9.574, 0.057, 22.386], [8.278, 5.312, 22.76], [8.281, 1.812, 22.762], [1.548, 1.72, 12.239], [3.024, 5.315, 22.756], [5.565, 0.103, 17.694], [0.538, 4.829, 14.684], [6.905, 8.81, 21.29], [3.06, 7.069, 20.801], [0.539, 3.562, 20.994], [3.028, 1.812, 22.756], [4.317, 7.061, 22.385], [5.468, 1.809, 22.813], [2.8, 7.142, 18.6], [10.139, 2.589, 12.421], [8.278, 8.809, 22.763], [6.09, 7.029, 18.353], [4.645, 2.023, 11.997], [7.122, 3.664, 15.259], [9.956, 8.826, 17.89], [2.104, 3.519, 18.494], [10.327, 5.694, 13.223], [2.148, 6.902, 16.75], [9.329, 7.155, 19.16], [1.639, 1.471, 19.186], [8.15, 6.973, 17.437], [3.781, 5.77, 14.262], [7.122, 6.317, 15.595], [1.482, 7.436, 11.555], [10.09, 2.129, 9.85], [4.356, 9.243, 11.308]]}, "structure_after_r2SCAN": {"cell_angstrom": [10.5, 10.5, 28.0], "elements": "O Si Si Si O O O Si O O O Si Si O Si O Si Si Si O Si O O Si O O O Si Si O O O O O Si O O Si O O Si O O O O Si O O Si O O O O Si O Si O O O Si Si O O Si O O O O O O O O Hf O O Hf O O O O Hf O O Hf Hf O Hf O O O Hf O Hf O O O O O Hf O Hf O O O Hf O O Hf O O Hf Hf O O Hf O O O O Hf Hf O O O O Hf O Hf O O Hf O O O Hf O O O Hf O Hf O O Hf Eu Li O Eu Li O Li O O O Li Li Li O", "tags": "11100011111001000110111001011001110001011000001100101011000001110010000121212211121221122211111221212111221211112122221122111122221211222222112111111111111111", "positions_angstrom": [[4.781, 4.694, 12.178], [3.375, 4.707, 11.237], [6.703, 7.002, 9.118], [1.159, 3.825, 5.976], [6.919, 7.622, 5.991], [6.469, 1.469, 6.213], [9.88, 4.252, 9.923], [8.188, 4.331, 10.164], [6.797, 9.504, 12.087], [8.482, 1.39, 10.796], [3.161, 1.025, 10.743], [8.874, 3.632, 6.301], [10.361, 4.846, 8.476], [9.402, 8.159, 15.332], [3.841, 4.795, 5.78], [1.033, 4.197, 7.562], [7.846, 0.888, 6.89], [7.276, 1.591, 9.711], [3.424, 10.019, 10.223], [4.77, 3.497, 5.38], [5.156, 5.759, 13.45], [-0.005, 7.618, 12.94], [6.546, 10.142, 14.556], [8.081, 8.376, 6.875], [1.217, 0.791, 8.212], [6.39, 5.196, 14.288], [1.856, 8.238, 7.393], [8.849, 8.456, 16.842], [0.838, 10.249, 9.485], [8.982, 2.022, 6.594], [10.392, 9.069, 8.845], [2.54, 6.01, 11.154], [6.006, 7.596, 10.4], [5.44, 7.29, 12.88], [2.26, 1.358, 7.11], [3.602, 4.779, 7.379], [3.718, 9.927, 8.603], [8.568, 2.325, 12.141], [2.317, 4.683, 5.187], [7.621, 3.131, 9.275], [10.126, 8.778, 13.974], [7.567, 8.204, 8.435], [1.594, 2.268, 5.961], [10.159, 4.002, 5.35], [4.715, 6.122, 5.458], [6.066, 3.047, 6.264], [2.61, 3.367, 11.862], [5.846, 1.383, 10.322], [0.318, 7.854, 7.869], [0.245, 6.421, 8.642], [1.959, 9.271, 10.216], [8.157, 9.908, 6.334], [9.042, 9.896, 13.408], [4.162, 3.597, 8.321], [7.976, 3.839, 11.717], [5.65, 8.404, 11.735], [7.372, 3.883, 5.739], [3.384, 2.216, 7.922], [7.768, 0.681, 8.476], [3.17, 9.232, 7.227], [5.41, 7.195, 6.468], [4.038, 4.007, 9.867], [7.607, 5.758, 9.714], [7.497, 10.338, 13.314], [5.585, 6.609, 7.983], [2.811, 0.039, 6.333], [0.474, 0.761, 10.676], [9.612, 7.793, 6.748], [8.996, 4.578, 7.624], [4.389, 8.449, 6.536], [5.712, 3.369, 7.836], [0.971, 9.597, 14.375], [4.368, 0.228, 22.382], [1.272, 2.036, 14.219], [5.84, 0.229, 20.997], [3.772, 0.38, 18.746], [3.075, 8.985, 22.754], [8.36, 7.227, 20.803], [7.47, 1.526, 13.08], [6.876, 5.445, 19.241], [2.19, 5.651, 15.38], [8.363, 3.728, 20.804], [9.232, 1.159, 18.223], [4.368, 3.728, 22.385], [6.952, 5.481, 21.288], [2.631, 10.606, 17.228], [0.322, 3.116, 15.624], [5.835, 7.229, 20.995], [0.269, 1.978, 22.805], [0.268, 8.979, 22.807], [7.469, 0.18, 18.592], [1.737, 5.698, 19.236], [5.587, 3.902, 18.687], [7.026, 8.86, 19.242], [4.472, 8.507, 18.534], [3.114, 0.229, 20.796], [5.516, 8.977, 22.81], [1.862, 9.087, 19.156], [9.62, 3.728, 22.385], [6.772, 3.841, 17.143], [1.701, 5.483, 21.283], [4.192, 2.4, 18.591], [7.74, 9.676, 16.825], [5.834, 7.528, 16.445], [1.705, 1.98, 21.282], [0.584, 7.231, 20.992], [4.459, 5.645, 18.394], [6.955, 1.978, 21.29], [6.996, 2.154, 19.133], [8.832, 2.904, 15.819], [2.247, 0.348, 15.118], [5.552, 9.449, 16.108], [5.84, 3.729, 20.998], [3.885, 9.723, 15.227], [1.704, 8.981, 21.28], [0.589, 0.23, 20.991], [0.266, 5.48, 22.808], [5.513, 5.48, 22.811], [10.452, 3.707, 17.66], [8.606, 3.056, 17.787], [9.618, 7.229, 22.384], [8.366, 0.222, 20.804], [2.289, 3.91, 16.249], [3.198, 1.003, 13.298], [0.686, 1.186, 16.418], [0.655, 0.185, 18.136], [3.112, 3.731, 20.801], [9.622, 0.226, 22.384], [8.326, 5.481, 22.758], [8.329, 1.981, 22.759], [1.556, 1.74, 12.256], [3.072, 5.484, 22.754], [5.573, 0.259, 17.715], [0.46, 4.961, 14.687], [6.953, 8.979, 21.288], [3.108, 7.238, 20.798], [0.587, 3.731, 20.992], [3.076, 1.981, 22.753], [4.365, 7.23, 22.383], [5.516, 1.978, 22.81], [2.828, 7.297, 18.6], [10.102, 2.528, 12.45], [8.326, 8.978, 22.761], [6.122, 7.176, 18.402], [4.702, 2.049, 12.047], [7.109, 3.712, 15.274], [9.987, 8.981, 17.884], [2.151, 3.7, 18.467], [10.113, 5.884, 13.35], [2.17, 6.99, 16.766], [9.41, 7.293, 19.174], [1.679, 1.611, 19.192], [8.171, 7.11, 17.465], [3.744, 5.833, 14.241], [7.055, 6.322, 15.691], [1.477, 7.478, 11.591], [10.059, 2.176, 9.964], [4.335, 9.251, 11.304]]}, "run_times": ["melt and quench of 2 cells with the learned potential PET-MAD, 64 runs (158 atoms): 2,385 to 8,023 s each on 4 vCPUs (AMD EPYC, Intel Xeon).", "r²SCAN relaxation in VASP, 128 runs (158 atoms): 841 to 3,343 s each on 16 vCPUs (AMD EPYC, Intel Xeon).", "HSE06 single point in VASP, 4 runs (158 atoms): 1,158 to 1,667 s each on 16 vCPUs (AMD EPYC, Intel Xeon)."]}